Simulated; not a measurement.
{"formula": "Sr2ZnP", "space_group": "Amm2", "property": "orbital make-up of the electronic states", "method": {"name": "r²SCAN+rVV10, with Löwdin's projections of the states", "program": "our DFT code", "known_error": "In our tests on 61 crystals, our DFT code and VASP agreed within 0.05 eV on a centre and 1 point on a share nine times in ten, but another choice of orbitals often changes a share by 10 to 60% of itself, and typically moves a centre by 0.1 eV, or by 0.3 for an early metal's d and 0.7 for a metal's p."}, "notes": ["Our DFT code projects the states on free atoms' orbitals, made orthogonal by Löwdin's method, and our own script averages over energy, so counts and shares are approximate.", "A shell's centre is the mean energy of the middle 80% of its filled states, over all its element's atoms, and its marks are the means around their 10% and 90% points. Its count includes its share of the bonds, so a formally empty shell has one too.", "In our tests against measurement (in arXiv:1505.05245 and arXiv:2007.11150), r²SCAN put the d states of Zn and Cd 1.6 to 3.2 eV too high.", "Energies are from the Fermi level, and states are counted down to −17 eV. A shell may have gaps between its marks, so its centre is a mean and needn't be a level. Weight in a distant band can pull a mark far out, and the centre too.", "Densities of states are of both spins, and are converged to about 5%, except beside narrow peaks and in dips. Those at the Fermi level are averaged over about 0.1 eV, so beside a steep edge they take in its tail.", "The rest of the states lies in shells that aren't named, such as most elements' outer s, or in no orbital, as between the atoms. Most metals' empty p shells aren't projected on, so their neighbours' counts and shares take in part of that weight.", "The empty d shell of Sr is projected on for the shares, and not for the counts.", "The d shell of Sr is wide enough to take in part of the neighbours' states, so its weight at the Fermi level can be too high."], "structure": {"cell": {"a": 4.265, "b": 4.478, "c": 11.46}, "sites": [["Sr", "2a", 0, 0, 0], ["Sr", "2b", 0.5, 0, 0.2772], ["Zn", "2a", 0, 0, 0.7046], ["P", "2b", 0.5, 0, 0.5658]], "relaxed_in": "r²SCAN+rVV10", "starting_structure": "a calculated one from the Alexandria database"}, "values": {"filled_shells": {"Zn 3d": {"electrons_per_atom": 10.0, "centre_eV": -7.51, "lower_mark_eV": -7.6, "upper_mark_eV": -7.4}, "P 3p": {"electrons_per_atom": 4.9, "centre_eV": -2.74, "lower_mark_eV": -4.8, "upper_mark_eV": -1.5}}, "states_at_the_fermi_level_per_eV_per_atom": 0.32, "mean_states_per_eV_per_atom_in_ranges_from_the_fermi_level": {"−1.5 to 0 eV": 0.28, "−0.3 to 0 eV": 0.3, "0 to 0.3 eV": 0.37, "0 to 1.5 eV": 0.62}, "shares_at_the_fermi_level_percent": {"Sr 4d": 64, "P 3p": 4, "the rest": 32}, "states_at_the_fermi_level_per_eV_per_atom_of_its_element": {"Sr 4d": 0.41, "Zn 3d": 0.005, "P 3p": 0.047}}, "ground_state": {"method": "r²SCAN+rVV10", "program": "our DFT code", "energy_above_hull_meV_per_atom": 115, "magnetic_order": "none"}, "notes_on_the_results": {"notes": ["Within 1.5 eV of the Fermi level the density of states, per eV and atom and averaged over about 0.1 eV, is highest (0.88) at the lower end of that range. Within 1.5 eV of the Fermi level it is lowest (0.026) at −1.00 eV."]}, "run_times": {"this_property": ["Our DFT code, r²SCAN+rVV10 single point with density of states, 2 runs (4 atoms, 648 k-points, 16×16×16 k-mesh for the density of states): 18 to 21 s each on 16 vCPUs (AMD EPYC).", "Of these, the runs added for the analysis of the shells (methods run: r²SCAN+rVV10) used 5.6 vCPU-minutes.", "Of these, the runs added for the analysis of the Fermi level (methods run: r²SCAN+rVV10) used 4.8 vCPU-minutes.", "A calculation may also rest on runs that weren't added for it."]}}